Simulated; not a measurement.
{"capacitor": "A film of wurtzite Al₀.₆₇Sc₀.₃₃N (0001), 8 cation planes thick, at the polar bulk's lattice, on Pt(111) and under Au(111)", "model": "It's a periodic stack at 0 K, which starts as one domain with abrupt, coherent interfaces, though the search may move their outermost anions. The two electrodes' slabs touch across the cell's boundary, which shorts the capacitor. The cell's area is 27.6 Å², each plane has 3 of the film's cations, and the electrodes are strained onto it. The alloy is one ordered arrangement, with the same composition in every layer, and its rarer cations in zigzag chains of neighbours across the film, so its gap can differ from a random alloy's. Unless a change is named, the film starts stoichiometric, in whole bilayers. Polarisation is counted from the flat, layered form's, so it points to the metal-polar face.", "method": "Plane-wave PAW DFT in VASP 6.6.1 at 520 eV, with 6 irreducible k-points, Gaussian smearing of 0.15 eV and no spin. For each face the learned potential PET-MAD proposed structures, from a basin-hopping search of the registry and the outermost atoms' places, at one orientation of the electrode. Where it found several low ones, they were ranked by three DFT steps each, in a film of 6 cation planes whose middle was held as in the bulk. PET-MAD alone chose the two electrodes' registry on each other. The whole stack's atoms and its third cell vector were then relaxed in r²SCAN+rVV10, with PET-MAD proposing the steps. Every other method is a single point on that structure. A barrier is the distance from the Fermi level to the film's band edge, extrapolated to its outermost cations along the straight line of the electrostatic potential at its middle's atoms, whose slope is the field. In a polar (001) fluorite that line is fitted with a tail from each face, which falls to 31% a plane, so its field is the one that the middle would have without the faces' distortions. r²SCAN+rVV10's edges are those of a crystal that repeats the film's middle, on a Γ-centred mesh and without spin–orbit coupling. Each other method's edges are those, moved by its difference from r²SCAN+rVV10 in the bulk. r²SCAN+rVV10, PBEsol, LDA and RPBE, whose gaps are too small, are each self-consistent in the whole stack, as is TASK, whose gap is wider. The values with HSE06's edges keep r²SCAN+rVV10's potential and Fermi level in the stack. The polarisation is the Berry phase of the crystal that repeats the middle, and the displacement field adds the electrons' response to the film's field, by PBEsol's optical permittivity. A layer's offset is null where it lacks a fifth or more of the bulk's anions. A contact is a pair within 1.2 times the sum of its covalent radii, and isn't a bond where anions lie between two metals.", "known_errors": "These ideal interfaces miss our marks against measured ones, which are rough, oxidised and full of defects. Our 52 barriers with HSE06's edges are a mean of 0.6 eV (28%) off, counting three that we couldn't calculate as wholly wrong, and their changes between electrodes 0.47 eV (94%), with 71% of signs right. In GaN the Fermi level always came out too near the valence band, by up to 1.2 eV. In our own tests, HSE06 in the whole stack differed from its edges alone by a mean of 0.15 eV, and by up to 0.7 (25%). An electrode twice as thick moved two stacks' barriers by up to 0.07 eV (3%), and Quantum ESPRESSO matched VASP's PBEsol barriers to a mean of 0.01 eV (under 1%). The barriers' changes on switching also miss our mark. Eight are a mean of 0.7 eV (130%) from measured ones, which is worse than guessing no change. SrRuO₃'s screening length on BaTiO₃ is 2.1 and 3.4 times two measured ones. An electrode twice as thick moved two stacks' changes by 0.05 eV (14 and 10%). The four built-in voltages that we checked against measurements were a mean of 1.3 V (about 190%) off, and two had the wrong sign. These energies have no measured values to be checked against. Faces of nearly the same energy can have very different barriers, and the search can miss a lower one. Between HfO₂, Hf₀.₅Zr₀.₅O₂ and ZrO₂ on one electrode, beyond the usual shift between those films, 30% of the barriers differed by over 0.25 eV (14% of their mean), and the worst by 2.5 eV, which can reverse the change on switching. So such a difference may come from the face that was found, and not from the film or electrode.", "the_film's_bulk": {"lattice": "stress-free", "atoms_in_its_cell": 12, "that_cell's_r²SCAN+rVV10_edges_A": [5.636, 5.657, 4.96], "angles_deg": [90.0, 90.0, 119.9], "gaps_eV": {"r²SCAN+rVV10": 3.28, "PBEsol": 2.8, "LDA": 2.75, "RPBE": 2.94, "TASK": 3.93, "HSE06": 4.2}, "the_polar_phase's_r²SCAN+rVV10_polarisation_across_the_film_uC_per_cm2": 106.3, "its_PBEsol_optical_permittivity": 5.7}, "the_bottom_electrode": {"crystal": "fcc Pt", "face": "Pt(111)", "r²SCAN+rVV10_bulk_a_b_c_A": [3.935, 3.935, 3.935], "principal_strains_to_fit_the_film_percent": [1.8, 1.3], "atomic_planes": 5, "atoms_in_its_first_plane": {"Pt": 4}}, "the_top_electrode": {"crystal": "fcc Au", "face": "Au(111)", "r²SCAN+rVV10_bulk_a_b_c_A": [4.112, 4.112, 4.112], "principal_strains_to_fit_the_film_percent": [-2.6, -3.1], "atomic_planes": 5, "atoms_in_its_first_plane": {"Au": 4}}, "on_switching": {"about": "Each polarity has its own lowest interfaces, so these include any change in their bonding or registry, which a real electrode may not follow. The effective screening length is ε₀ times the barrier's change over the displacement field's, and is negative where that bonding outweighs the imperfect screening.", "the_bottom_electrode": {"electron_barrier_with_the_polarisation_pointing_away_less_towards_it_eV": {"the_methods_agree_in_sign": "yes"}}, "the_top_electrode": {"electron_barrier_with_the_polarisation_pointing_away_less_towards_it_eV": {"r²SCAN+rVV10": 0.86, "PBEsol": 0.75, "LDA": 0.77, "RPBE": 0.79, "TASK": 1.02, "the_methods_agree_in_sign": "yes", "PBEsol_on_a_finer_k-mesh": 0.77, "r²SCAN+rVV10_with_spin": 0.86}, "r²SCAN+rVV10_effective_screening_length_A": 0.037}, "built-in_voltage_as_the_top's_electron_barrier_less_the_bottom's_interpolated_to_no_displacement_field_V": {"the_methods_agree_in_sign": "yes"}, "mean_of_the_two_electron_barriers_upwards_less_downwards_eV": {"r²SCAN+rVV10": -0.61, "PBEsol": -0.54, "LDA": -0.54, "RPBE": -0.56, "TASK": -0.71, "the_methods_agree_in_sign": "yes"}, "energy_polarised_upwards_less_downwards_J_per_m2": {"r²SCAN+rVV10": -0.22, "PBEsol": -0.21, "LDA": -0.21, "RPBE": -0.19, "the_methods_agree_in_sign": "yes", "PBEsol_on_a_finer_k-mesh": -0.18, "r²SCAN+rVV10_with_spin": -0.18}, "r²SCAN+rVV10_voltage_on_the_top_electrode_that_would_make_both_equally_stable_to_first_order_V": 0.11}, "polarised_upwards": {"outcome": "It stays polar, with 97% of the bulk's polarisation across its middle.", "between_the_outermost_cation_planes_A": 17.36, "barriers_at_the_bottom_and_top_eV": {"HSE06's edges on r²SCAN+rVV10's line-up": {"for_electrons": [2.1, 1.78], "for_holes": [1.99, 2.3]}, "r²SCAN+rVV10": {"for_electrons": [1.76, 1.45], "for_holes": [1.41, 1.73]}, "PBEsol": {"for_electrons": [1.45, 1.19], "for_holes": [1.24, 1.5]}, "LDA": {"for_electrons": [1.42, 1.13], "for_holes": [1.22, 1.5]}, "RPBE": {"for_electrons": [1.56, 1.26], "for_holes": [1.28, 1.57]}, "TASK": {"for_electrons": [2.24, 1.84], "for_holes": [1.58, 1.98]}, "PBEsol_on_a_finer_k-mesh": {"for_electrons": [1.43, 1.14], "for_holes": [1.26, 1.54]}}, "r²SCAN+rVV10_in_the_middle": {"upward_polarisation_of_its_structure_at_no_field_uC_per_cm2": 103.4, "upward_displacement_field_uC_per_cm2": 102.5, "strain_across_the_film_percent": -0.4}, "r²SCAN+rVV10_cation_planes_from_the_bottom": {"height_A": [0.0, 2.5, 4.98, 7.45, 9.92, 12.39, 14.84, 17.36], "cations'_offset_above_their_layer's_anions_A": [0.42, 0.49, 0.49, 0.49, 0.49, 0.48, 0.48, 0.54], "that_offset_in_the_bulk_A": [0.5, 0.5, 0.5, 0.5, 0.5, 0.5, 0.5, 0.5], "states_at_the_Fermi_level_per_eV_and_cation": [0.022, 0.0032, 0.00038, 9.2e-05, 0.00016, 0.00065, 0.0049, 0.024], "cations'_mean_Bader_charge_e": [2.24, 2.24, 2.24, 2.24, 2.24, 2.24, 2.24, 2.2]}, "r²SCAN+rVV10_interfaces": {"bottom": {"outermost_cations_to_the_electrode's_first_plane_A": 2.56, "that_plane's_buckling_A": 0.4, "outermost_non-metals'_heights_beyond_those_cations_A": {"N": [0.29, 0.49, 0.49]}, "contacts_from_the_film_to_the_electrode": [{"pair": "N–Pt", "per_nm2": 10.9, "shortest_and_mean_A": [2.09, 2.13]}, {"pair": "Sc–Pt", "per_nm2": 14.5, "shortest_and_mean_A": [2.65, 3.31]}, {"pair": "Al–Pt", "per_nm2": 21.7, "shortest_and_mean_A": [3.01, 3.04]}], "Bader_charge_of_the_electrode's_nearer_half_e_per_nm2": 0.47, "outermost_non-metals'_mean_Bader_charges_e": {"N": -1.84}, "search": "PET-MAD relaxed 192 structures, and DFT tried 4. In J/m² over the chosen one they had 0.00, 0.01, 0.24, 0.23 in r²SCAN+rVV10, roughly, and 0.00, 0.07, 0.19, 0.21 on PET-MAD."}, "top": {"outermost_cations_to_the_electrode's_first_plane_A": 2.53, "that_plane's_buckling_A": 0.16, "outermost_non-metals'_heights_beyond_those_cations_A": {"N": [-0.56, -0.55, -0.5]}, "contacts_from_the_film_to_the_electrode": [{"pair": "Al–Au", "per_nm2": 7.2, "shortest_and_mean_A": [2.59, 2.63]}, {"pair": "Sc–Au", "per_nm2": 10.9, "shortest_and_mean_A": [2.88, 3.02]}], "Bader_charge_of_the_electrode's_nearer_half_e_per_nm2": -4.78, "outermost_non-metals'_mean_Bader_charges_e": {"N": -2.22}, "search": "PET-MAD relaxed 192 structures, and DFT tried 2. In J/m² over the chosen one they had 0.01, 0.00 in r²SCAN+rVV10, roughly, and -0.02, 0.00 on PET-MAD."}}, "r²SCAN+rVV10_structure": {"formula": "N24Sc8Al16Au20Pt20", "cell_A": [[5.636, 0.0, 0.0], [-2.818, 4.905, 0.0], [-0.967, 2.129, 43.731]], "atoms_x_y_z_A": "Pt -0.05 3.30 -11.53; Pt 1.35 0.84 -11.53; Pt 2.76 3.30 -11.52; Pt 4.17 0.84 -11.52; Pt 4.19 2.47 -9.29; Pt 5.60 0.02 -9.29; Pt 2.77 0.02 -9.29; Pt 1.37 2.48 -9.29; Pt 1.39 4.11 -7.07; Pt 2.80 1.66 -7.07; Pt -1.42 4.12 -7.06; Pt -0.02 1.67 -7.05; Pt 2.86 3.25 -4.86; Pt 4.16 0.82 -4.86; Pt 1.42 0.90 -4.83; Pt 0.00 3.31 -4.79; Pt 5.61 0.01 -2.82; Pt -1.34 2.34 -2.51; Pt 1.48 2.59 -2.51; Pt -0.19 4.90 -2.42; N -1.05 1.86 -0.49; N 1.77 3.07 -0.49; N 2.12 0.01 -0.29; Sc 5.61 0.01 -0.17; Al 0.03 3.25 0.08; Al 2.84 1.69 0.08; N 0.10 3.14 1.97; N 2.92 1.80 1.97; N 5.51 0.02 2.09; Sc 1.95 0.02 2.44; Al -0.93 1.68 2.53; Al 1.89 3.25 2.53; N -1.01 1.79 4.42; N 1.81 3.15 4.42; N 2.04 0.02 4.62; Sc 5.59 0.02 4.93; Al 0.03 3.24 5.00; Al 2.85 1.70 5.00; N 0.11 3.14 6.89; N 2.93 1.80 6.89; N 5.51 0.02 7.10; Sc 1.97 0.02 7.38; Al -0.93 1.70 7.48; Al 1.88 3.24 7.48; N -1.01 1.80 9.36; N 1.81 3.14 9.36; N 2.04 0.02 9.57; Sc 5.58 0.02 9.85; Al 0.03 3.23 9.95; Al 2.85 1.70 9.95; N 0.11 3.13 11.83; N 2.93 1.81 11.83; N 5.50 0.02 12.05; Sc 1.97 0.02 12.29; Al 1.88 3.23 12.43; Al -0.94 1.71 12.44; N -1.02 1.82 14.32; N 1.80 3.12 14.32; N 2.06 0.02 14.44; Sc 5.61 0.01 14.72; Al 0.02 3.26 14.90; Al 2.84 1.68 14.90; N 2.90 1.78 16.80; N 0.08 3.17 16.81; N 5.50 0.01 16.86; Al -0.93 1.66 17.31; Al 1.88 3.27 17.35; Sc 1.90 0.02 17.42; Au 1.79 2.20 19.80; Au -1.02 2.16 19.84; Au -2.42 4.61 19.94; Au 0.39 4.65 19.97; Au 0.41 1.35 22.44; Au 3.22 1.36 22.48; Au -1.00 3.79 22.48; Au 1.81 3.80 22.48; Au 0.35 2.97 24.95; Au 1.76 0.52 24.95; Au 4.58 0.52 24.96; Au 3.17 2.97 24.96; Au 1.76 2.18 27.41; Au -1.06 2.18 27.41; Au -2.47 4.63 27.41; Au 0.35 4.63 27.41; Au 3.17 1.34 29.86; Au -1.06 3.80 29.86; Au 1.76 3.80 29.86; Au 0.35 1.34 29.86"}}, "polarised_downwards": {"outcome": "It stays polar, with 99% of the bulk's polarisation across its middle.", "between_the_outermost_cation_planes_A": 17.38, "barriers_at_the_bottom_and_top_eV": {"HSE06's edges on r²SCAN+rVV10's line-up": {"for_electrons": [2.45, 2.64], "for_holes": [1.7, 1.51]}, "r²SCAN+rVV10": {"for_electrons": [2.11, 2.31], "for_holes": [1.13, 0.94]}, "PBEsol": {"for_electrons": [1.78, 1.94], "for_holes": [0.98, 0.82]}, "LDA": {"for_electrons": [1.73, 1.9], "for_holes": [0.98, 0.81]}, "RPBE": {"for_electrons": [1.88, 2.05], "for_holes": [1.02, 0.85]}, "TASK": {"for_electrons": [2.63, 2.86], "for_holes": [1.26, 1.02]}, "PBEsol_on_a_finer_k-mesh": {"for_electrons": [1.75, 1.92], "for_holes": [1.0, 0.84]}, "r²SCAN+rVV10_with_spin": {"for_electrons": [2.11, 2.31], "for_holes": [1.14, 0.93]}}, "upward_field_in_the_film_MV_per_cm": {"r²SCAN+rVV10": 1.1, "PBEsol": 0.9, "LDA": 1.0, "RPBE": 0.9, "TASK": 1.3}, "r²SCAN+rVV10_in_the_middle": {"upward_polarisation_of_its_structure_at_no_field_uC_per_cm2": -104.9, "upward_displacement_field_uC_per_cm2": -104.4, "strain_across_the_film_percent": -0.2}, "r²SCAN+rVV10_cation_planes_from_the_bottom": {"height_A": [0.0, 2.53, 5.0, 7.47, 9.95, 12.42, 14.91, 17.38], "cations'_offset_above_their_layer's_anions_A": [-0.55, -0.5, -0.49, -0.49, -0.5, -0.5, -0.49, -0.43], "that_offset_in_the_bulk_A": [-0.5, -0.5, -0.5, -0.5, -0.5, -0.5, -0.5, -0.5], "states_at_the_Fermi_level_per_eV_and_cation": [0.022, 0.013, 0.0011, 0.00048, 0.00021, 0.00068, 0.0058, 0.0095], "cations'_mean_Bader_charge_e": [2.2, 2.24, 2.24, 2.24, 2.24, 2.24, 2.24, 2.24]}, "r²SCAN+rVV10_interfaces": {"bottom": {"outermost_cations_to_the_electrode's_first_plane_A": 2.4, "that_plane's_buckling_A": 0.13, "outermost_non-metals'_heights_beyond_those_cations_A": {"N": [-0.61, -0.61, -0.42]}, "contacts_from_the_film_to_the_electrode": [{"pair": "Al–Pt", "per_nm2": 10.9, "shortest_and_mean_A": [2.52, 2.7]}, {"pair": "Sc–Pt", "per_nm2": 14.5, "shortest_and_mean_A": [2.69, 3.14]}], "Bader_charge_of_the_electrode's_nearer_half_e_per_nm2": -5.24, "outermost_non-metals'_mean_Bader_charges_e": {"N": -2.19}, "search": "PET-MAD relaxed 192 structures, and DFT tried 4. In J/m² over the chosen one they had 0.00, 0.02, 0.01, 0.26 in r²SCAN+rVV10, roughly, and 0.00, 0.01, 0.03, 0.30 on PET-MAD."}, "top": {"outermost_cations_to_the_electrode's_first_plane_A": 2.75, "that_plane's_buckling_A": 0.34, "outermost_non-metals'_heights_beyond_those_cations_A": {"N": [0.2, 0.54, 0.56]}, "contacts_from_the_film_to_the_electrode": [{"pair": "N–Au", "per_nm2": 7.2, "shortest_and_mean_A": [2.2, 2.21]}, {"pair": "Sc–Au", "per_nm2": 3.6, "shortest_and_mean_A": [2.9, 2.9]}], "Bader_charge_of_the_electrode's_nearer_half_e_per_nm2": 0.99, "outermost_non-metals'_mean_Bader_charges_e": {"N": -1.89}, "search": "Of 192 structures relaxed on PET-MAD, no other was distinct and low enough to try in DFT."}}, "r²SCAN+rVV10_structure": {"formula": "N24Sc8Al16Pt20Au20", "cell_A": [[5.636, 0.0, 0.0], [-2.818, 4.905, 0.0], [2.873, 0.092, 43.689]], "atoms_x_y_z_A": "Pt -0.25 3.19 -11.37; Pt 3.98 0.74 -11.36; Pt 1.16 0.74 -11.36; Pt 2.57 3.19 -11.36; Pt 2.57 4.82 -9.13; Pt 1.16 2.36 -9.13; Pt -0.24 4.82 -9.13; Pt 3.98 2.36 -9.12; Pt -1.65 4.00 -6.93; Pt 1.17 3.99 -6.92; Pt -0.25 1.54 -6.92; Pt 2.58 1.55 -6.89; Pt 1.16 0.74 -4.71; Pt -0.23 3.18 -4.71; Pt 4.01 0.72 -4.68; Pt 2.59 3.20 -4.68; Pt -0.25 4.81 -2.47; Pt 1.16 2.35 -2.40; Pt 3.99 2.37 -2.39; Pt 2.59 4.81 -2.34; Al 3.70 3.18 -0.01; Sc 0.80 4.86 0.00; Al 0.88 1.64 0.00; N -2.73 4.86 0.42; N 2.66 1.73 0.61; N -0.16 3.09 0.61; Al 2.73 1.63 2.49; Al -0.09 3.19 2.49; Sc 2.80 4.86 2.60; N 0.71 4.86 2.91; N 3.77 3.08 3.08; N 0.95 1.74 3.08; Al 3.69 3.18 4.96; Al 0.88 1.64 4.96; Sc 0.80 4.86 5.08; N -2.74 4.86 5.36; N 2.65 1.75 5.56; N -0.17 3.08 5.56; Al 2.73 1.64 7.44; Al -0.09 3.18 7.44; Sc 2.81 4.86 7.54; N 0.72 4.86 7.83; N 3.77 3.08 8.04; N 0.95 1.74 8.04; Al 3.69 3.18 9.92; Al 0.87 1.64 9.92; Sc 0.79 4.86 10.00; N -2.76 4.86 10.31; N 2.65 1.74 10.51; N -0.17 3.08 10.51; Al 2.72 1.63 12.40; Al -0.10 3.19 12.40; Sc 2.79 4.86 12.48; N 0.71 4.86 12.81; N 3.76 3.09 12.98; N 0.94 1.73 12.98; Al 3.68 3.19 14.85; Al 0.87 1.63 14.86; Sc 0.79 4.86 15.01; N -2.74 4.86 15.29; N 2.63 1.76 15.45; N -0.19 3.06 15.45; Al 2.74 1.63 17.33; Al -0.08 3.19 17.33; Sc 2.80 4.86 17.47; N 0.70 4.86 17.57; N 0.97 1.77 17.92; N 3.79 3.05 17.93; Au -0.08 4.85 20.02; Au 1.18 2.29 20.05; Au 4.00 2.51 20.07; Au 2.61 4.85 20.36; Au 2.55 1.65 22.49; Au -0.28 1.67 22.60; Au 1.13 4.08 22.62; Au -1.65 4.10 22.68; Au 3.98 0.87 25.06; Au 1.17 0.87 25.06; Au 2.57 3.31 25.09; Au -0.24 3.32 25.10; Au 4.01 2.47 27.54; Au 1.20 2.47 27.55; Au 2.60 0.02 27.55; Au 5.42 0.03 27.55; Au -0.20 1.66 29.98; Au 1.20 4.11 29.98; Au -1.61 4.11 29.98; Au 2.61 1.66 29.98"}}, "run_times": ["r²SCAN+rVV10 relaxation of the film's bulk crystal in VASP (12 atoms): 1,844 s on 32 vCPUs (AMD EPYC).", "r²SCAN+rVV10, PBEsol, LDA, RPBE, TASK band edges of the film's bulk crystal in VASP (12 atoms): 82 s on 32 vCPUs (Intel Xeon).", "HSE06 band edges of the film's bulk crystal in VASP (12 atoms): 927 s on 32 vCPUs (AMD EPYC).", "r²SCAN+rVV10 Berry phases and PBEsol optical permittivity of the film's bulk crystal in VASP (12 atoms): 672 s on 32 vCPUs (AMD EPYC).", "r²SCAN+rVV10 relaxation of an electrode's bulk crystal in VASP, 2 runs (4 atoms): 206 to 309 s each on 16 vCPUs (AMD EPYC).", "search for an interface's structure with the learned potential PET-MAD, 4 runs (44 atoms): 162 to 263 s each on 32 vCPUs (AMD EPYC, Intel Xeon).", "first relaxation of a capacitor with the learned potential PET-MAD, 11 runs (56 to 88 atoms): 10 to 23 s each on 8 vCPUs (AMD EPYC, Intel Xeon).", "r²SCAN+rVV10 relaxation of a capacitor in VASP, with steps from PET-MAD, 13 runs (56 to 88 atoms): 666 to 5,357 s each on 32 vCPUs (AMD EPYC, Intel Xeon).", "search for the contact between two electrodes with the learned potential PET-MAD (40 atoms): 66 s on 32 vCPUs (AMD EPYC).", "r²SCAN+rVV10 single point of a capacitor in VASP, with Bader charges by critic2, 2 runs (88 atoms): 1,266 to 1,347 s each on 32 vCPUs (AMD EPYC, Intel Xeon).", "PBEsol, LDA, RPBE single points of a capacitor in VASP, 2 runs (88 atoms): 1,113 to 1,322 s each on 32 vCPUs (AMD EPYC).", "PBEsol single point of a capacitor in VASP, 2 runs (88 atoms): 1,070 to 1,427 s each on 32 vCPUs (AMD EPYC, Intel Xeon).", "r²SCAN+rVV10 single point of a capacitor with spin in VASP, 2 runs (88 atoms): 2,908 to 3,208 s each on 32 vCPUs (AMD EPYC, Intel Xeon).", "tighter r²SCAN+rVV10 single point of a capacitor with spin in VASP (88 atoms): 4,513 s on 32 vCPUs (Intel Xeon).", "TASK single point of a capacitor in VASP, 2 runs (88 atoms): 1,037 to 1,214 s each on 32 vCPUs (AMD EPYC).", "r²SCAN+rVV10 band edges and Berry phase of a crystal that repeats the film's middle in VASP, 2 runs (12 atoms): 84 to 126 s each on 32 vCPUs (AMD EPYC, Intel Xeon)."]}